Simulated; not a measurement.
{"formula": "Zr3NiRhAuZn3", "space_group": "P-6", "property": "relaxed structure and formation energy", "method": {"name": "r²SCAN", "program": "dft", "known_error": "On alloys and other crystals with few anions or none in our tests, it missed measured formation enthalpies by 0.05 eV per atom and volumes by 1.5% on average. Its competing phases and elements may have used any of our builds. Put on one zero, their energies agreed within 0.13 meV per atom in nine of ten, but about one magnetic run in fifty ended in another state."}, "notes": ["A learned potential took the relaxation's first steps, and DFT finished it. No distortion of lower symmetry was looked for, except any that an order of spins or orbitals brings, so the crystal may be unstable against one.", "The values with spin–orbit coupling rest on a further run, with no atom moved. All the others leave it out.", "The hull is built from a list of measured and predicted phases of these elements, in the same method. Most of those were relaxed by a learned potential and then loosely by DFT, which in a few left the potential's cell as it was.", "In our tests the cohesive energies of 22 transition metals missed by 0.4 eV per atom on average, and a compound carries its elements' errors in proportion.", "The states at the Fermi level are averaged over about 0.1 eV.", "Our list of phases has no other structure of this formula, so none was compared."], "structure": {"cell": {"a": 7.142, "c": 3.42}, "sites": [["Zr", "3j", 0.0741, 0.3316, 0], ["Ni", "1b", 0, 0, 0.5], ["Rh", "1d", "1/3", "2/3", 0.5], ["Au", "1e", "2/3", "1/3", 0], ["Zn", "3k", 0.3865, 0.3243, 0.5]], "relaxed_in": "r²SCAN", "before_relaxation": {"source": "a calculated one from the Open Quantum Materials Database", "space_group": "P-6", "cell": {"a": 7.203, "c": 3.431}, "sites": [["Zr", "3j", 0.0733, 0.3322, 0], ["Ni", "1b", 0, 0, 0.5], ["Rh", "1d", "1/3", "2/3", 0.5], ["Au", "1e", "2/3", "1/3", 0], ["Zn", "3k", 0.3851, 0.3252, 0.5]]}}, "values": {"formation_energy_eV_per_atom": -0.565, "energy_above_hull_meV_per_atom": 8, "cohesive_energy_eV_per_atom": 4.45, "band_gap_eV": 0.0, "states_at_fermi_level_per_eV_per_atom": 0.54, "unenhanced_sommerfeld_coefficient_mJ_per_K2_per_mol_of_atoms": 1.28, "density_g_per_cm3": 9.11, "volume_Å3_per_atom": 16.78, "magnetic_order": "none", "formation_energy_with_spin_orbit_eV_per_atom": -0.574, "band_gap_with_spin_orbit_eV": 0.0, "states_at_fermi_level_with_spin_orbit_per_eV_per_atom": 0.54, "dimensions_of_bonding": 3, "is_polar": false, "nearest_neighbours_Å": {"Ni–Zn": 2.57, "Au–Zn": 2.61, "Rh–Zn": 2.66, "Zr–Ni": 2.75}, "neighbours": {"Zr": "2 Ni at 2.75 Å, 2 Rh at 2.77 Å, 6 Zn (2 at 2.83, 2 at 3.04 and 2 at 3.14 Å), 1 Au at 2.92 Å and 2 Zr at 3.42 Å", "Ni": "3 Zn at 2.57 Å and 6 Zr at 2.75 Å", "Rh": "3 Zn at 2.66 Å and 6 Zr at 2.77 Å", "Au": "6 Zn at 2.61 Å and 3 Zr at 2.92 Å", "Zn": "1 Ni at 2.57 Å, 2 Au at 2.61 Å, 1 Rh at 2.66 Å and 6 Zr (2 at 2.83, 2 at 3.04 and 2 at 3.14 Å)"}, "shortest_distances_of_other_pairs_Å": {"Zn–Zn": 3.41, "Ni–Ni": 3.42, "Rh–Rh": 3.42, "Au–Au": 3.42}, "lowest_mixture_of_other_formulas": [{"formula": "Zr3Ni2AuZn3", "space_group": "P-62m", "share_of_atoms": 0.5, "formation_energy_eV_per_atom": -0.477, "structure_is_from": "OQMD"}, {"formula": "ZrRhZn", "space_group": "Cmcm", "share_of_atoms": 0.333, "formation_energy_eV_per_atom": -0.735, "structure_is_from": "Alexandria"}, {"formula": "ZrAuZn", "space_group": "P6_3/mmc", "share_of_atoms": 0.167, "formation_energy_eV_per_atom": -0.536, "structure_is_from": "Alexandria"}], "energy_above_that_mixture_meV_per_atom": 8}, "notes_on_the_results": {"notes": ["The formation energy is relative to ω-Zr (lower in r²SCAN than its usual form), ferromagnetic fcc Ni, fcc Rh, fcc Au and hcp Zn.", "No lower state came from starting with parallel spins."]}, "run_times": {"relaxation_and_ground_state": ["The learned potential PET-OMat, first guess at the structure, which DFT may not use (9 atoms): 8 s on 4 vCPUs (AMD EPYC).", "r²SCAN single point, 5 runs (9 atoms): from 9 s (250 k-points, light settings) to 22 s (735 k-points) on 4 vCPUs (AMD EPYC), summing to 79 s.", "r²SCAN relaxation, 2 runs (9 atoms, 5 steps): 11 s (297 k-points) and 17 s (735 k-points) on 16 vCPUs (AMD EPYC).", "r²SCAN single point with band energies (9 atoms, 432 k-points, bands at 176 k-points): 15 s on 16 vCPUs (AMD EPYC).", "r²SCAN single point with density of states (9 atoms, 144 k-points, 1,152-point k-mesh for the density of states): 21 s on 4 vCPUs (AMD EPYC).", "r²SCAN+SOC single point with density of states (9 atoms, 144 k-points, 1,152-point k-mesh for the density of states): 27 s on 16 vCPUs (AMD EPYC).", "Together these used 26 vCPU-minutes."]}}